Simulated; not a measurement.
{"formula": "Ca2Ni3", "space_group": "Immm", "property": "Bader charges", "method": {"name": "r²SCAN, with Bader's analysis of the density", "program": "our DFT code", "known_error": "In our tests on over 100 crystals, our DFT code's and VASP's mean charges of an element differed by 0.01 e in the median, and by about 0.3 e at most, in perchlorates, where our DFT code's match a calculation with all the electrons."}, "notes": ["Sites are numbered by element in the order of the structure's list, and are given only where an element's atoms differ by 0.05 e or more.", "A Bader charge is not an oxidation state: in a salt it's usually smaller, and in an alloy it also counts how the atoms share the space.", "Our own script averages the atoms' charges, and gives any maximum of the density on a bond between two like atoms of a non-metal or metalloid to those atoms.", "Electrons between the atoms, as in an electride, count as an atom's unless the density has a maximum there."], "caution": "The crystal's structure or ground state is in some doubt; see the notes after the results.", "values": {"mean_charges_e": {"Ca": 1.27, "Ni": -0.85}, "charges_of_unlike_sites_e": {"Ni1": -0.8, "Ni2": -0.87}, "mean_basin_volumes_Å3": {"Ca": 14.0, "Ni": 20.2}}, "structure": {"cell": {"a": 4.119, "b": 4.926, "c": 8.727}, "sites": [["Ca", "4i", 0, 0, 0.3058], ["Ni", "2b", 0, 0.5, 0.5], ["Ni", "4g", 0, 0.2459, 0]], "relaxed_in": "r²SCAN", "starting_structure": "a calculated one from the Alexandria database"}, "ground_state": {"method": "r²SCAN", "program": "our DFT code", "energy_above_hull_meV_per_atom": 22, "magnetic_order": "none"}, "notes_on_the_results": {"notes": ["The remaining notes are on the crystal's structure and ground state.", "Another structure of this formula, one from Alexandria in space group Cmce, lies 13 meV per atom below the crystal."]}, "run_times": {"this_property": ["Our DFT code, r²SCAN single point with Bader charges (5 atoms, 960 k-points): 19 s on 4 vCPUs (AMD EPYC)."]}}